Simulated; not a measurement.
{"formula": "Rb2TeI6", "space_group": "Fm-3m", "property": "an insulator's band gap by Slater's half-occupation idea, a semilocal stand-in for GW", "method": {"name": "the DFT-1/2 method, starting from the crystal as relaxed in r²SCAN+rVV10", "program": "VASP 6.6.1; Quantum ESPRESSO 7.5 for the free atoms' tabulated potentials", "run_in": "PBEsol-1/2", "in_general": "Ferreira, Marques and Teles's method (2008) adds to PBEsol the change in an atom's potential on losing half an electron, cut off to give the widest gap. It is self-consistent, without spin–orbit coupling. Against Tran and Blaha's measured gaps (2017), ours average 0.3 eV too wide for 32 semiconductors (at worst 1.0), and too narrow for five wide-gap oxides (0.5), seven wide-gap halides (1.0), and copper(I) oxide and halides (0.9). Quantum ESPRESSO's atomic code gives that change in the potential, and VASP the levels. Our own scripts trim the change, add it to the PAW data, choose the shells and radii, and find the band edges.", "caveats": ["Its base functional and its rule for d shells were kept here partly because the alternatives overshot measured gaps further, and this crystal may have been among those compared."]}, "structure": {"cell": {"a": 11.579}, "sites": [["Rb", "8c", 0.25, 0.25, 0.25], ["Te", "4a", 0, 0, 0], ["I", "24e", 0.2535, 0, 0]], "relaxed_in": "r²SCAN+rVV10", "starting_structure": "a calculated one from the Materials Cloud three-dimensional crystals database, as copied in the data set Massive Atomic Diversity"}, "values": {"band_gap_in_PBEsol-1/2_in_eV": 2.03, "excess_of_the_least_direct_gap_over_the_band_gap_in_PBEsol-1/2_in_eV": 0.26}, "notes_on_the_results": {"notes": ["Band gap in PBEsol-1/2, by VASP, on the structure that r²SCAN+rVV10 gave: 2.03 eV, indirect, from W to L. The least direct gap is 2.29 eV, at L.", "In plain PBEsol, the valence top's projection on the atoms' orbitals is 100% I p. Half an electron was taken from I 5p.", "The radius was scanned on a coarser k-mesh, where plain PBEsol gives a gap of 1.06 eV. With I 5p's potential cut off at 1.73, 2.02 and 2.37 Å, the gap is 1.88, 2.04 and 1.91 eV, so 2.04 Å was taken, at the peak of a curve through those.", "With the correction, the projection is 85% I p and 15% Te s at the valence top, and 58% Te p and 31% I p at the conduction bottom.", "Band gap in r²SCAN+rVV10 itself, by our DFT code in the ground state: 1.39 eV, indirect, from Γ to L."]}, "run_times": {"this_calculation": ["VASP, PBEsol-1/2 ground state and band-edge search, with the coarser runs that choose the correction (9 atoms, 3×3×3 k-mesh): 2.5 min on 16 vCPUs (AMD EPYC)."]}}